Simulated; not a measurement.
{"formula": "Mg2Ni3IrSi4", "space_group": "P-4m2", "property": "Bader charges", "method": {"name": "r²SCAN, with Bader's analysis of the density", "program": "our DFT code", "known_error": "In our tests on over 100 crystals, our DFT code's and VASP's mean charges of an element differed by 0.01 e in the median, and by about 0.3 e at most, in perchlorates, where our DFT code's match a calculation with all the electrons."}, "notes": ["Sites are numbered by element in the order of the structure's list, and are given only where an element's atoms differ by 0.05 e or more.", "A Bader charge is not an oxidation state: in a salt it's usually smaller, and in an alloy it also counts how the atoms share the space.", "Our own script averages the atoms' charges, and gives any maximum of the density on a bond between two like atoms of a non-metal or metalloid to those atoms.", "Electrons between the atoms, as in an electride, count as an atom's unless the density has a maximum there.", "The values leave out spin–orbit coupling."], "structure": {"cell": {"a": 3.743, "c": 10.022}, "sites": [["Mg", "2g", 0, 0.5, 0.255], ["Ni", "1a", 0, 0, 0], ["Ni", "2g", 0, 0.5, 0.6359], ["Ir", "1b", 0.5, 0.5, 0], ["Si", "1c", 0.5, 0.5, 0.5], ["Si", "1d", 0, 0, 0.5], ["Si", "2g", 0, 0.5, 0.8589]], "relaxed_in": "r²SCAN", "starting_structure": "a calculated one from the Alexandria database"}, "values": {"mean_charges_e": {"Mg": 1.66, "Ni": -0.86, "Ir": -2.11, "Si": 0.35}, "charges_of_unlike_sites_e": {"Ni1": -0.26, "Ni2": -1.17, "Si1": 0.2, "Si2": 0.22, "Si3": 0.49}, "mean_basin_volumes_Å3": {"Mg": 5.9, "Ni": 15.7, "Ir": 23.8, "Si": 14.4}}, "ground_state": {"method": "r²SCAN", "program": "our DFT code", "energy_above_hull_meV_per_atom": 54, "magnetic_order": "none"}, "run_times": {"this_property": ["Our DFT code, r²SCAN single point with Bader charges (10 atoms, 600 k-points): 58 s on 4 vCPUs (Intel Xeon)."]}}